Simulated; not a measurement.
{"formula": "CuScS2", "space_group": "Pnma", "property": "spin–orbit splittings at the band edges", "method": {"name": "r²SCAN with spin–orbit coupling", "program": "dft", "known_error": "In our tests on 11 semiconductors with no atom heavier than tellurium, r²SCAN's split-off energies were typically 5% under the measured ones (in Carrier and Wei, arXiv:cond-mat/0403409), while its gaps are usually too narrow, and its spin splittings have had only one test against measurement (Sakano et al., arXiv:1205.3005)."}, "notes": ["The bands, and so the gap, were made self-consistent with spin–orbit coupling, with no atom moved.", "The crystal has an inversion, which with time reversal keeps every level twofold, so no band's spins are split.", "Coordinates of k are in the reciprocal axes of the conventional cell.", "The remaining notes are on the crystal's structure and ground state.", "r²SCAN puts Cu's and Ag's filled d levels too high, so such a compound's gap is typically 0.6 to 1.1 eV too narrow, and can close."], "caution": "The crystal's structure or ground state is in some doubt; see the notes after the results.", "values": {"r²SCAN_gap_without_the_coupling_eV": 1.4, "r²SCAN_gap_with_the_coupling_eV": 1.4, "valence_top_at": "Γ", "conduction_bottom_at": "near k = (0, 0, 0.38)", "valence_spin_splitting_meV": 0, "valence_spin_splitting_coefficient_α_eV_Å": 0, "conduction_spin_splitting_meV": 0, "conduction_spin_splitting_coefficient_α_eV_Å": 0}, "measured": ["Measured on ScCuS2 (P3m1): band gap 2.05 eV (powder, diffuse reflection spectroscopy)."], "structure": {"cell": {"a": 12.73, "b": 3.758, "c": 6.075}, "sites": [["Cu", "4c", 0.0506, 0.25, 0.1165], ["Sc", "4c", 0.3668, 0.25, -0.0073], ["S", "4c", 0.0413, 0.25, 0.7354], ["S", "4c", 0.212, 0.25, 0.271]], "relaxed_in": "r²SCAN", "starting_structure": "a guess, made by putting other elements into another crystal's structure, and relaxing or resizing it with learned potentials"}, "ground_state": {"method": "r²SCAN", "program": "dft", "energy_above_hull_meV_per_atom": 12, "magnetic_order": "none"}, "notes_on_the_results": {"notes": ["Without the coupling, neither edge is a threefold level that lies clear of the other bands, so no split-off energy is given.", "The remaining notes are on the crystal's structure and ground state.", "The crystal lies 12 meV per atom above another structure of this formula, a measured one (COD 1527295) in space group P3m1."]}, "run_times": {"this_property": ["r²SCAN+SOC single point with band energies (16 atoms, 30 k-points, with a search for the band edges over many further k-points): 19 s on 16 vCPUs (AMD EPYC)."]}}